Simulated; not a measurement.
{"material": "amorphous SiO₂/largely crystalline HfO₂ with an oxide layer of 75% La and 25% Tc", "family": "dipole layers between amorphous silica and largely crystalline hafnia", "design": {"dopant": "La", "codopant": "Tc", "share": 25}, "added_cations_1e14_per_cm2": {"La": 5.44, "Tc": 1.81}, "method": "Learned potentials made this structure. NEP89 quenched the two films, and PET-MAD relaxed them, and then, with every mass set to 25 u, melted the middle of the stack at 5000 K, held it at 3200 K for 4.5 ps, cooled it to 1400 K in 9 ps and then to 100 K, and relaxed it. r²SCAN at 500 eV (PAW, Γ point, dipole correction) then relaxed it for up to 12 steps, towards 0.12 eV/Å. Atoms tagged 0 stayed where the potentials put them, and those tagged 2 moved as one body. The undoped stacks' and crystalline oxides' values were calculated beforehand in the DFT code, with the same PAW files. A threshold shift is the vacuum step of a blank, which is the same stack with a layer of HfO₂, less this stack's. In trials with Tc alone, no chain of bonds joined the silica to the hafnia in 8 of 11 cells. The shift of such a cell is that of two separate faces with the oxide between them, and not of a bonded gate stack.", "check_against_measurements": "This method missed its check: for six elements, differences between mean shifts were 0.32 V off, where 0.25 was allowed and predicting no change gives 0.44. That supports a large change's direction, and not its size. The other quantities are unchecked. No measured shift was compared for Tc.", "limits": "There is no silicon channel, gate metal or fixed charge, and the layer was put at the interface by hand. The potentials have no explicit long-range electrostatics. PET-MAD's energies favour large dipoles more than r²SCAN's do, so it probably exaggerates differences between layers. The slab's free faces can set its gap. The melt's height is fixed by an assumed volume for each oxide, which the added thickness mostly repeats.", "note": "This is one small glass. Its step scatters from glass to glass by 0.6 to 1.2 V, depending on the layer, so only the mean of many is a prediction. A state's shares are as the DFT code divides it among the atoms, and another division would give other shares.", "zero_of_the_shifts": "The blank only adds HfO₂ to HfO₂, which should shift nothing, yet its vacuum step lies 0.26 ± 0.05 V from that of the stack with no layer, for an unknown cause. So the zero of these shifts is unsure by about that much, and those from the blank were mostly more negative than the measured ones.", "threshold_shift_of_all_cells_V": {"mean": -0.511, "standard_error": 0.071, "cells": 113, "mean_from_the_stack_with_no_layer": -0.247}, "r2SCAN": {"vacuum_step_hafnia_less_silica_eV": -0.849, "slab_gap_eV": 1.132, "highest_filled_state_shares": {"O": 0.95, "Si": 0.0, "Hf": 0.04, "La": 0.01, "Tc": 0.0}, "lowest_empty_state_shares": {"O": 0.49, "Si": 0.01, "Hf": 0.01, "La": 0.01, "Tc": 0.49}, "threshold_shift_V": -0.773, "largest_force_left_eV_per_angstrom": 0.771, "dopants": {"La": {"effective_coordination_number": 5.2, "oxygen_bond_angstrom": 2.421, "share_of_its_oxygens_on_Si": 0.23, "share_of_its_oxygens_on_Hf": 0.67}, "Tc": {"effective_coordination_number": 3.98, "oxygen_bond_angstrom": 1.741, "share_of_its_oxygens_on_Si": 0.12, "share_of_its_oxygens_on_Hf": 0.38}}, "Si_O_Si_bridges": 44, "oxygens_on_one_Si": 8, "O_O_bonds": 0}, "structure_from_the_learned_potentials": {"cell_angstrom": [10.5, 10.5, 30.0], "elements": "O Si O Si O O O Si Si Si Si O O O O O O O Si O O O O O O O O Si Si O O O Si Si Si Si O O O O O Si O Si Si O O Si O O O Si Si Si O O Si O O O O O O O O O O Si Si O O Si O O O O Hf O Hf O Hf O O O O O O O Hf O O O O Hf O Hf Hf Hf Hf Hf O O O O O O O O Hf Hf O O O O O O O O Hf Hf O O Hf O Hf O O Hf O Hf O Hf O O Hf O Hf O Hf Hf O Hf O O La O O O La O O La O La O O O O O O O La Tc Tc O O La O", "tags": "111000110111011110001100110111010010110011110001111000000001000001000001122112111111121221121221221122221211112111222112122222222112112122121122111111111111111111111111", "positions_angstrom": [[5.606, 3.86, 11.582], [4.334, 2.85, 11.726], [7.076, 2.762, 9.961], [8.991, 2.382, 6.369], [5.299, 9.043, 7.268], [9.316, 6.219, 5.283], [1.334, 1.028, 13.086], [8.128, 0.365, 11.737], [4.609, 7.704, 7.851], [0.827, 5.288, 10.226], [5.818, 0.987, 13.627], [1.897, 0.185, 10.578], [9.418, 9.768, 7.63], [9.016, 1.308, 12.656], [7.162, 5.379, 9.851], [1.926, 6.541, 10.329], [4.128, 5.242, 9.682], [3.86, 3.095, 8.156], [1.38, 1.75, 6.728], [6.755, 5.609, 5.275], [3.664, 2.072, 10.479], [4.336, 7.742, 9.461], [10.026, 8.776, 5.282], [5.055, 3.831, 6.016], [6.867, 1.728, 14.597], [8.443, 0.705, 10.153], [8.08, 2.36, 7.722], [3.596, 6.622, 10.412], [9.505, 5.378, 12.479], [9.703, 5.345, 14.061], [10.437, 7.407, 7.48], [6.559, 0.424, 12.253], [5.292, 5.45, 5.949], [2.692, 6.386, 6.3], [2.763, 1.034, 9.503], [8.342, 5.941, 8.908], [4.136, 6.667, 11.9], [9.876, 5.596, 9.51], [0.071, 2.704, 6.641], [8.96, 0.892, 5.664], [1.744, 4.137, 9.525], [1.729, 10.266, 12.178], [0.369, 4.785, 11.727], [9.817, 8.461, 11.5], [9.948, 10.167, 6.132], [8.339, 5.241, 7.468], [8.464, 3.611, 5.45], [7.583, 1.518, 9.043], [8.47, 9.275, 11.859], [0.556, 9.076, 12.341], [5.166, 10.288, 14.526], [4.161, 2.634, 6.634], [5.199, 0.071, 7.783], [8.218, 5.172, 5.849], [0.951, 0.298, 6.129], [2.693, 2.35, 5.962], [10.4, 7.28, 5.85], [2.547, 5.174, 7.393], [3.906, 0.121, 8.761], [10.24, 8.606, 9.934], [8.208, 7.57, 8.749], [5.4, 6.366, 7.316], [3.919, 6.022, 5.265], [6.625, 0.3, 8.49], [1.715, 1.569, 8.291], [4.612, 1.933, 13.019], [4.995, 1.237, 6.657], [9.597, 8.398, 8.48], [3.162, 4.442, 8.721], [3.12, 7.67, 7.194], [1.366, 6.71, 5.448], [7.046, 4.104, 10.864], [0.376, 2.83, 21.15], [1.759, 9.765, 24.73], [1.76, 6.268, 24.735], [2.958, 2.758, 19.089], [7.027, 1.201, 16.55], [1.758, 2.765, 24.731], [9.372, 1.213, 20.584], [0.575, 6.103, 21.089], [4.547, 7.867, 20.399], [2.701, 8.77, 20.598], [2.088, 6.425, 13.637], [6.918, 1.56, 18.652], [9.042, 1.12, 16.36], [4.164, 4.518, 22.721], [0.302, 9.468, 15.731], [9.414, 4.523, 22.72], [2.91, 8.016, 24.306], [5.321, 9.65, 21.07], [0.275, 10.148, 21.092], [9.418, 8.015, 22.721], [5.046, 1.906, 16.801], [2.907, 1.016, 24.303], [6.685, 1.018, 22.918], [3.407, 6.671, 17.386], [0.324, 9.766, 23.201], [5.575, 6.267, 23.205], [6.645, 4.503, 20.464], [8.437, 7.982, 20.654], [9.411, 1.022, 22.718], [1.439, 4.518, 22.916], [9.45, 9.77, 24.669], [9.448, 2.77, 24.671], [9.822, 7.971, 19.328], [9.452, 6.267, 24.677], [4.409, 8.23, 18.366], [1.845, 3.866, 14.558], [1.307, 7.946, 19.373], [1.687, 3.418, 17.62], [6.689, 4.519, 22.915], [10.3, 3.959, 16.503], [8.202, 5.947, 20.79], [6.717, 8.073, 19.658], [4.16, 1.017, 22.721], [7.011, 6.267, 24.734], [4.201, 9.768, 24.679], [4.453, 0.496, 19.037], [9.803, 4.561, 20.483], [8.156, 1.018, 24.303], [1.603, 9.747, 18.4], [4.201, 6.265, 24.674], [8.161, 8.016, 24.305], [1.444, 8.017, 22.915], [2.907, 4.515, 24.305], [7.008, 2.769, 24.732], [6.691, 8.016, 22.917], [5.571, 2.768, 23.205], [7.01, 9.766, 24.731], [6.341, 10.1, 19.302], [10.369, 1.391, 18.913], [5.572, 9.766, 23.206], [0.761, 4.415, 19.043], [8.283, 3.124, 20.628], [0.322, 2.768, 23.202], [5.704, 4.403, 18.751], [8.158, 4.518, 24.304], [1.436, 1.017, 22.914], [5.033, 2.494, 18.692], [0.324, 6.268, 23.205], [5.399, 2.981, 20.961], [0.238, 0.31, 17.231], [4.166, 8.023, 22.724], [4.198, 2.767, 24.673], [10.27, 2.079, 14.232], [3.101, 3.92, 12.13], [3.674, 7.809, 15.742], [8.219, 4.449, 11.966], [4.514, 8.215, 13.533], [2.991, 6.474, 19.51], [1.516, 7.191, 17.442], [2.73, 4.596, 20.722], [9.462, 6.948, 11.977], [2.443, 0.524, 20.497], [8.086, 10.15, 20.397], [1.502, 1.65, 16.553], [8.582, 4.709, 18.568], [7.495, 4.202, 16.109], [6.387, 9.944, 17.2], [2.984, 4.736, 17.023], [3.053, 9.508, 12.692], [3.981, 10.104, 16.77], [2.859, 4.875, 13.631], [8.84, 4.875, 16.864], [9.02, 6.561, 16.585], [5.354, 6.094, 21.093], [0.435, 7.425, 15.218], [4.325, 5.063, 14.428]]}, "structure_after_r2SCAN": {"cell_angstrom": [10.5, 10.5, 30.0], "elements": "O Si O Si O O O Si Si Si Si O O O O O O O Si O O O O O O O O Si Si O O O Si Si Si Si O O O O O Si O Si Si O O Si O O O Si Si Si O O Si O O O O O O O O O O Si Si O O Si O O O O Hf O Hf O Hf O O O O O O O Hf O O O O Hf O Hf Hf Hf Hf Hf O O O O O O O O Hf Hf O O O O O O O O Hf Hf O O Hf O Hf O O Hf O Hf O Hf O O Hf O Hf O Hf Hf O Hf O O La O O O La O O La O La O O O O O O O La Tc Tc O O La O", "tags": "111000110111011110001100110111010010110011110001111000000001000001000001122112111111121221121221221122221211112111222112122222222112112122121122111111111111111111111111", "positions_angstrom": [[5.563, 3.928, 11.456], [4.27, 2.958, 11.668], [7.085, 2.712, 9.964], [8.991, 2.382, 6.369], [5.299, 9.043, 7.268], [9.316, 6.219, 5.283], [1.625, 1.089, 12.862], [8.259, 0.343, 11.643], [4.609, 7.704, 7.851], [0.817, 5.267, 10.19], [5.975, 1.184, 13.428], [1.874, 0.091, 10.427], [9.418, 9.768, 7.63], [9.215, 1.202, 12.558], [7.114, 5.373, 9.769], [1.891, 6.538, 10.31], [4.108, 5.267, 9.672], [3.86, 3.095, 8.156], [1.38, 1.75, 6.728], [6.755, 5.609, 5.275], [3.549, 2.127, 10.478], [4.327, 7.75, 9.466], [10.026, 8.776, 5.282], [5.055, 3.831, 6.016], [7.01, 2.035, 14.284], [8.548, 0.679, 10.059], [8.08, 2.36, 7.722], [3.552, 6.637, 10.396], [9.511, 5.26, 12.44], [9.697, 4.795, 13.952], [10.437, 7.407, 7.48], [6.68, 0.515, 12.095], [5.292, 5.45, 5.949], [2.692, 6.386, 6.3], [2.756, 1.044, 9.469], [8.342, 5.941, 8.908], [4.053, 6.658, 11.909], [9.857, 5.605, 9.511], [0.071, 2.704, 6.641], [8.96, 0.892, 5.664], [1.736, 4.127, 9.493], [1.818, 10.258, 12.023], [0.353, 4.702, 11.651], [9.854, 8.394, 11.529], [9.948, 10.167, 6.132], [8.339, 5.241, 7.468], [8.464, 3.611, 5.45], [7.608, 1.497, 9.026], [8.494, 9.225, 11.808], [0.581, 9.124, 12.338], [5.307, 10.52, 14.337], [4.161, 2.634, 6.634], [5.199, 0.071, 7.783], [8.218, 5.172, 5.849], [0.951, 0.298, 6.129], [2.693, 2.35, 5.962], [10.4, 7.28, 5.85], [2.547, 5.174, 7.393], [3.906, 0.121, 8.761], [10.25, 8.518, 9.952], [8.208, 7.57, 8.749], [5.4, 6.366, 7.316], [3.919, 6.022, 5.265], [6.625, 0.3, 8.49], [1.715, 1.569, 8.291], [4.671, 2.016, 12.897], [4.995, 1.237, 6.657], [9.597, 8.398, 8.48], [3.162, 4.442, 8.721], [3.12, 7.67, 7.194], [1.366, 6.71, 5.448], [7.017, 4.102, 10.781], [0.639, 3.831, 20.784], [2.005, 10.76, 24.362], [2.006, 7.262, 24.366], [3.354, 3.691, 18.859], [7.404, 2.23, 16.264], [2.003, 3.759, 24.362], [9.581, 2.219, 20.232], [0.828, 7.146, 20.644], [4.833, 8.864, 20.054], [2.988, 9.753, 20.282], [2.006, 6.529, 13.585], [7.268, 2.516, 18.421], [9.4, 1.981, 16.09], [4.41, 5.512, 22.352], [0.676, 10.578, 15.351], [9.659, 5.517, 22.351], [3.155, 9.01, 23.937], [5.578, 10.651, 20.721], [0.551, 11.067, 20.735], [9.663, 9.009, 22.353], [5.388, 2.914, 16.499], [3.152, 2.01, 23.934], [6.93, 2.012, 22.549], [3.608, 7.604, 17.195], [0.569, 10.76, 22.832], [5.82, 7.261, 22.836], [6.95, 5.525, 20.185], [8.714, 8.965, 20.279], [9.656, 2.016, 22.35], [1.684, 5.512, 22.548], [9.696, 10.764, 24.3], [9.694, 3.764, 24.302], [10.029, 9.056, 18.897], [9.697, 7.261, 24.308], [4.685, 9.178, 17.971], [2.612, 4.224, 14.75], [1.504, 8.848, 19.215], [2.193, 4.257, 17.263], [6.934, 5.513, 22.546], [10.887, 4.606, 16.172], [8.544, 6.906, 20.273], [6.974, 9.053, 19.323], [4.406, 2.011, 22.352], [7.257, 7.261, 24.365], [4.447, 10.762, 24.31], [4.769, 1.469, 18.685], [10.145, 5.531, 19.963], [8.401, 2.012, 23.934], [1.902, 10.58, 18.111], [4.447, 7.259, 24.305], [8.406, 9.011, 23.936], [1.689, 9.011, 22.546], [3.152, 5.509, 23.936], [7.253, 3.763, 24.363], [6.937, 9.01, 22.548], [5.816, 3.763, 22.836], [7.255, 10.76, 24.363], [6.646, 11.078, 18.958], [10.651, 2.356, 18.622], [5.817, 10.76, 22.837], [1.198, 5.28, 18.645], [8.607, 4.165, 20.143], [0.567, 3.762, 22.833], [6.164, 5.364, 18.426], [8.404, 5.512, 23.936], [1.681, 2.011, 22.545], [5.411, 3.486, 18.402], [0.569, 7.262, 22.836], [5.701, 3.963, 20.625], [0.6, 1.185, 17.057], [4.412, 9.017, 22.355], [4.443, 3.761, 24.304], [10.554, 2.313, 13.914], [3.151, 4.082, 12.187], [3.527, 8.511, 15.39], [8.191, 4.464, 11.847], [4.79, 8.443, 13.395], [3.295, 7.46, 19.276], [1.688, 8.025, 17.289], [3.041, 5.513, 20.377], [9.548, 6.897, 12.133], [2.739, 1.484, 20.18], [8.366, 11.108, 20.103], [2.112, 2.318, 16.515], [9.286, 5.806, 17.843], [7.934, 4.455, 15.936], [6.72, 10.968, 16.895], [3.505, 5.644, 16.857], [3.107, 9.4, 12.476], [4.23, 11.127, 16.516], [3.206, 5.303, 13.556], [9.342, 5.447, 16.134], [9.402, 7.035, 15.437], [5.658, 7.102, 20.747], [1.043, 8.539, 14.971], [4.66, 5.896, 14.226]]}, "run_times": ["melt and quench of 2 cells with the learned potential PET-MAD, 64 runs (168 atoms): 2,134 to 11,784 s each on 4 vCPUs (AMD EPYC, Intel Xeon).", "r²SCAN relaxation, 128 runs (168 atoms): 155 to 1,141 s each on 16 vCPUs (AMD EPYC, Intel Xeon).", "HSE06 single point, 4 runs (168 atoms): 984 to 2,833 s each on 16 vCPUs (AMD EPYC, Intel Xeon)."]}